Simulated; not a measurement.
{"formula": "La3CdAlS7", "space_group": "P6_3", "property": "second-order optical susceptibility", "method": {"name": "r²SCAN perturbation theory to third order, for the electrons at low frequency with the ions held", "program": "The DFT code for the response for the crystal's structure, with our own scripts for the figures over directions", "known_error": "In our tests on 17 crystals with gaps over 1.5 eV in r²SCAN, a main entry was typically 15% from the one measured with infrared light and at worst 3 times it, in NaNO₂, and small entries were far rougher."}, "notes": ["The response has local fields but no excitons, and keeps r²SCAN's own gap, which is about 2.8 eV on its k-mesh, though a mesh can miss the band edges.", "d is half of χ⁽²⁾, in Voigt's notation with x along a and z along c. Symmetry, and Kleinman's at low frequency, gives the entries that aren't listed, and all change sign in the inverted crystal.", "A powder's d is Kurtz and Perry's root mean square over orientations, which ignores phase matching. The largest d is a size, without its sign.", "Miller's ratio is the powder's d over the cube of the mean linear susceptibility.", "The remaining notes are on the crystal's structure and ground state.", "The gap in r²SCAN is typically 20 to 30% too narrow, by our tests."], "values": {"powder_d_pm_per_V": 0.77, "largest_d_with_pump_and_harmonic_polarised_alike_pm_per_V": 0.92, "light_polarised_for_that_d": "at θ = 44° from z, at any φ", "d_pm_per_V": {"d33": -0.69, "d31": -0.64}, "refractive_indices_for_light_polarised": {"across c": 2.519, "along c": 2.523}, "miller_ratio_pm_per_V": 0.005}, "structure": {"cell": {"a": 10.26, "c": 6.2}, "sites": [["La", "6c", 0.1405, 0.3775, 0], ["Cd", "2a", 0, 0, 0.2839], ["Al", "2b", "1/3", "2/3", 0.4206], ["S", "2b", "1/3", "2/3", 0.7811], ["S", "6c", 0.095, 0.2481, 0.5484], ["S", "6c", 0.1037, 0.5825, 0.273]], "relaxed_in": "r²SCAN", "starting_structure": "a calculated one from the Materials Project"}, "ground_state": {"method": "r²SCAN", "program": "dft", "energy_above_hull_meV_per_atom": 10, "magnetic_order": "none"}, "notes_on_the_results": {"notes": ["The structure was relaxed with older ones."]}, "run_times": {"this_property": ["r²SCAN DFPT Raman tensors and χ⁽²⁾ with their ground state (24 atoms, 36 k-points, further k-points of its own for the field's response): 5.1 min on 16 vCPUs (Intel Xeon)."]}}